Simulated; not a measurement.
{"formula": "SbSeI", "space_group": "Pnma", "property": "the optical frequencies, with the atoms that move in each", "method": {"name": "lattice dynamics at Γ, starting from the crystal as relaxed in OFR2", "program": "VASP 6.6.1", "run_in": "OFR2", "as_run": ["VASP calculated the vibrations at Γ from displacements in OFR2, for the relaxed crystal."], "in_general": "The harmonic frequencies at the zone centre of the primitive cell are calculated in the ground state's own method and magnetic order, for a metal or an insulator. They leave out the longitudinal shift, anharmonicity and the rest of the zone, so they can't show that a crystal is stable. Against 15 or more crystals' measurements, r²SCAN's and HSE06's highest frequency was typically 2 or 3% off, more if soft. Our DFT code gives the force constants, or VASP the forces on displaced atoms, from which our own scripts take them. The scripts impose the crystal's symmetry and the acoustic sum rule, and find the modes."}, "notes": ["VASP calculated the vibrations at Γ from displacements in OFR2, for the relaxed crystal."], "values": {"lowest_optical_vibration_at_Γ_in_cm⁻¹": 24, "highest_vibration_at_Γ_without_the_longitudinal_shift_in_cm⁻¹": 214}, "structure": {"cell": {"a": 8.742, "b": 4.108, "c": 10.549}, "sites": [["Sb", "4c", 0.1148, 0.25, 0.1295], ["Se", "4c", 0.3331, 0.25, 0.4556], ["I", "4c", 0.0204, 0.25, 0.6772]], "relaxed_in": "OFR2", "starting_structure": "a measured one from the Crystallography Open Database"}, "notes_on_the_results": {"notes": ["Optical vibrations at Γ in cm⁻¹, each with the element that has the largest share of its kinetic energy: 24 (58% Sb), 30 (47% I), 39 (66% I), 43 (67% I), 45 (58% Sb), 47 (52% Sb), 50 (90% Sb), 54 (81% Sb), 56 (95% I), 58 (72% I), 59 (69% I), 62 (64% I), 68 (55% I), 70 (92% I), 75 (85% I), 95 (46% Sb), 100 (54% I), 102 (52% Sb), 105 (58% I), 115 (36% Sb), 123 (42% Se), 126 (76% Se), 127 (79% Se), 137 (95% Se), 139 (94% Se), 170 (63% Se), 177 (62% Se), 181 (56% Se), 184 (51% Sb), 207 (70% Se), 211 (70% Se), 212 (57% Se), 214 (60% Se). In a polar crystal these are the transverse frequencies.", "Each element's frequency in cm⁻¹, if one of its atoms moved in every primitive cell, all in step, with the other atoms held, as a root mean square over sites and directions: Sb 114, Se 150 and I 71. The root mean square of all the frequencies at Γ, with the three acoustic ones as zero, is 116 cm⁻¹."]}, "run_times": {"this_calculation": ["VASP, OFR2 forces in one displaced cell for Γ phonons, 24 runs (12 atoms): from 3.7 min (72 k-points) to 34 min (240 k-points) on 16 vCPUs, summing to 4.3 h."]}}